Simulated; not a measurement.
{"formula": "AgInTeSe", "space_group": "I2_12_12_1", "property": "surface energy and band edges", "of": {"face": "(0 1 1)", "terminations": ["Ag, with Te at 0.62 Å beneath it as cut", "Se, with In at 0.66 Å beneath it as cut"]}, "method": {"name": "r²SCAN+rVV10 on a slab", "program": "dft"}, "notes": ["The cut breaks 4.6 Ag–Se (2.66 Å), 2.3 Ag–Te (2.77 Å) and 2.3 In–Te (2.78 Å) bonds per nm², for the two new faces together.", "The slab's two sides differ, so its energy and stress are their means, and any pair of numbers is in the order of the terminations.", "The slab is bare and stoichiometric. A learned potential (PET-OMat) chose its cut and starting positions, from which r²SCAN+rVV10 relaxed it, with its middle held.", "The values leave out spin–orbit coupling.", "The remaining notes are on the crystal's structure and ground state.", "r²SCAN+rVV10 puts Cu's and Ag's filled d levels too high, so such a compound's gap is typically 0.6 to 1.1 eV too narrow, and can close.", "With spin–orbit coupling a gap in r²SCAN+rVV10 is usually too narrow, so it needn't be nearer the real one than the gap without."], "caution": "Some of these results are doubtful; see the notes after them.", "structure": {"cell": {"a": 6.239, "b": 6.37, "c": 12.242}, "sites": [["Ag", "4c", 0, 0.25, 0.1101], ["In", "4c", 0, 0.25, 0.6203], ["Te", "4a", 0.7618, 0, 0.25], ["Se", "4b", 0.25, 0.9871, 0]], "relaxed_in": "r²SCAN+rVV10", "starting_structure": "a calculated one from the Materials Project", "slab": {"atoms": 24, "thickness_A": 17.0, "surface_cell": {"a": 6.24, "b": 7.57, "gamma": 65.7}}}, "values": {"mean_surface_energy_J_per_m2": null, "ionisation_energy_eV": null, "electron_affinity_eV": null}, "ground_state": {"method": "r²SCAN+rVV10", "program": "dft", "energy_above_hull_meV_per_atom": 11, "magnetic_order": "none"}, "notes_on_the_results": {"notes": ["More than 3.5 Å below the face, neighbouring atoms move 0.5 Å against each other as the slab relaxes, so it may no longer be a piece of this crystal. So its figures are unreliable, and none is given as a value."], "on_the_method": {"known_error": "None applies, since it gives no value."}}, "run_times": {"this_property": ["The learned potential PET-OMat, first guess at the structure, which DFT may not use (8 atoms): 10 s on 4 vCPUs (AMD EPYC).", "The learned potential PET-OMat, screening and relaxations of candidate slabs, 3 runs (at most 128 atoms): from 34 s (1 face) to 3.9 min (14 faces) on 16 vCPUs (AMD EPYC), summing to 5.7 min.", "r²SCAN+rVV10 single point, 9 runs (cell with vacuum): from 21 s (24 atoms, 9 k-points) to 1.7 min (32 atoms, 20 k-points) on 16 vCPUs, summing to 8.0 min.", "r²SCAN+rVV10 single point, 4 runs: from 22 s (8 atoms, 128 k-points) to 2.2 min (24 atoms, 20 k-points, cell with vacuum) on 4 vCPUs, summing to 3.5 min.", "r²SCAN+rVV10 relaxation in a fixed cell (24 atoms, 12 k-points, cell with vacuum, 7 steps): 1.8 min on 4 vCPUs (AMD EPYC 9R45).", "r²SCAN+rVV10 relaxation in a fixed cell, 4 runs (cell with vacuum): from 45 s (24 atoms, 12 k-points, 5 steps) to 82 s (40 atoms, 9 k-points, 7 steps) on 16 vCPUs (AMD EPYC), summing to 4.2 min.", "r²SCAN+rVV10 single point with band energies, 2 runs (bands at 20 k-points, cell with vacuum): 1.7 min (32 atoms, 20 k-points) and 1.7 min (40 atoms, 16 k-points) on 16 vCPUs (AMD EPYC).", "r²SCAN+rVV10 single point with band energies (8 atoms, 75 k-points, bands at 1 k-point): 13 s on 4 vCPUs (AMD EPYC).", "HSE06 single point with band energies (8 atoms, 75 k-points, bands at 1 k-point): 32 s on 16 vCPUs (AMD EPYC).", "HSE06 single point, 3 runs: from 1.7 min (8 atoms, 75 k-points) to 21 min (24 atoms, 9 k-points, cell with vacuum) on 16 vCPUs, summing to 35 min.", "Together these used 15 vCPU-hours.", "These runs were for 3 cuts of its faces together."]}}